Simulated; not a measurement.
{"formula": "AgAu2", "space_group": "I4_1/amd", "property": "orbital make-up of the electronic states", "method": {"name": "r²SCAN, with Löwdin's projections of the states", "program": "our DFT code", "known_error": "In our tests on 61 crystals, our DFT code and VASP agreed within 0.05 eV on a centre and 1 point on a share nine times in ten, but another choice of orbitals often changes a share by 10 to 60% of itself, and typically moves a centre by 0.1 eV, or by 0.3 for an early metal's d and 0.7 for a metal's p."}, "notes": ["Our DFT code projects the states on free atoms' orbitals, made orthogonal by Löwdin's method, and our own script averages over energy, so counts and shares are approximate.", "A shell's centre is the mean energy of the middle 80% of its filled states, over all its element's atoms, and its marks are the means around their 10% and 90% points. Its count includes its share of the bonds, so a formally empty shell has one too.", "Energies are from the Fermi level, and states are counted down to −12 eV. A shell may have gaps between its marks, so its centre is a mean and needn't be a level. Weight in a distant band can pull a mark far out, and the centre too.", "Densities of states are of both spins, and are converged to about 5%, except beside narrow peaks and in dips. Those at the Fermi level are averaged over about 0.1 eV, so beside a steep edge they take in its tail.", "These states are calculated without spin–orbit coupling, which would split Au 5d."], "caution": "Some of these results are doubtful; see the notes after them.", "values": {"filled_shells": {"Ag 4d": {"electrons_per_atom": 9.9, "centre_eV": -4.59, "lower_mark_eV": -6.3, "upper_mark_eV": -2.8}, "Au 5d": {"electrons_per_atom": 9.8, "centre_eV": -4.3, "lower_mark_eV": -6.3, "upper_mark_eV": -2.5}}, "states_at_the_fermi_level_per_eV_per_atom": 0.27, "mean_states_per_eV_per_atom_in_ranges_from_the_fermi_level": {"−1.5 to 0 eV": 0.25, "−0.3 to 0 eV": 0.26, "0 to 0.3 eV": 0.26, "0 to 1.5 eV": 0.26}, "shares_at_the_fermi_level_percent": {"Au 5d": 20, "Ag 4d": 6, "the rest": 74}, "states_at_the_fermi_level_per_eV_per_atom_of_its_element": {"Ag 4d": 0.05, "Au 5d": 0.08}}, "structure": {"origin_choice": 2, "cell": {"a": 4.125, "c": 24.537}, "sites": [["Ag", "8e", 0, 0.25, 0.2914], ["Au", "8e", 0, 0.25, 0.1245], ["Au", "8e", 0, 0.25, 0.7915]], "relaxed_in": "r²SCAN", "starting_structure": "a calculated one from the Alexandria database"}, "ground_state": {"method": "r²SCAN", "program": "our DFT code", "energy_above_hull_meV_per_atom": 1, "magnetic_order": "none"}, "notes_on_the_results": {"notes": ["Within 1.5 eV of the Fermi level the density of states, per eV and atom and averaged over about 0.1 eV, is highest (0.27) at the Fermi level. Within 1.5 eV of the Fermi level it is lowest (0.19) at −1.10 eV.", "The rest of the states lies in shells that aren't named, such as most elements' outer s, or in no orbital, as between the atoms. At the Fermi level it is so large that the named shells are a poor description. Most metals' empty p shells aren't projected on, so their neighbours' counts and shares take in part of that weight."]}, "run_times": {"this_property": ["Our DFT code, r²SCAN single point with density of states (12 atoms, 9×9×9 k-mesh, 16×16×16 k-mesh for the density of states): 96 s on 16 vCPUs (Intel Xeon)."]}}